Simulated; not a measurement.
{"formula": "Sr2MgPd2", "space_group": "C2/m", "property": "orbital make-up of the electronic states", "method": {"name": "r²SCAN, with Löwdin's projections of the states", "program": "our DFT code", "known_error": "In our tests on 61 crystals, our DFT code and VASP agreed within 0.05 eV on a centre and 1 point on a share nine times in ten, but another choice of orbitals often changes a share by 10 to 60% of itself, and typically moves a centre by 0.1 eV, or by 0.3 for an early metal's d and 0.7 for a metal's p."}, "notes": ["Our DFT code projects the states on free atoms' orbitals, made orthogonal by Löwdin's method, and our own script averages over energy, so counts and shares are approximate.", "A shell's centre is the mean energy of the middle 80% of its filled states, over all its element's atoms, and its marks are the means around their 10% and 90% points. Its count includes its share of the bonds, so a formally empty shell has one too.", "Energies are from the Fermi level, and states are counted down to −12 eV. A shell may have gaps between its marks, so its centre is a mean and needn't be a level. Weight in a distant band can pull a mark far out, and the centre too.", "Densities of states are of both spins, and are converged to about 5%, except beside narrow peaks and in dips. Those at the Fermi level are averaged over about 0.1 eV, so beside a steep edge they take in its tail.", "The empty d shell of Sr is projected on for the shares, and not for the counts.", "The d shell of Sr is wide enough to take in part of the neighbours' states, so its weight at the Fermi level can be too high."], "caution": "Some of these results are doubtful; see the notes after them.", "structure": {"cell": {"a": 12.448, "b": 4.361, "c": 11.193, "beta": 120.14}, "sites": [["Sr", "4i", 0.0156, 0, 0.1807], ["Sr", "4i", 0.1755, 0, 0.6067], ["Mg", "4i", 0.2797, 0, 0.1176], ["Pd", "4i", 0.3696, 0, 0.9396], ["Pd", "4i", 0.4978, 0, 0.622]], "relaxed_in": "r²SCAN", "starting_structure": "a calculated one from the Alexandria database"}, "values": {"filled_shells": {"Pd 4d": {"electrons_per_atom": 9.7, "centre_eV": -2.77, "lower_mark_eV": -3.4, "upper_mark_eV": -2.0}}, "states_at_the_fermi_level_per_eV_per_atom": 0.43, "mean_states_per_eV_per_atom_in_ranges_from_the_fermi_level": {"−1.5 to 0 eV": 0.38, "−0.3 to 0 eV": 0.41, "0 to 0.3 eV": 0.33, "0 to 1.5 eV": 0.57}, "shares_at_the_fermi_level_percent": {"Sr 4d": 43, "Pd 4d": 10, "the rest": 47}, "states_at_the_fermi_level_per_eV_per_atom_of_its_element": {"Sr 4d": 0.46, "Pd 4d": 0.11}}, "ground_state": {"method": "r²SCAN", "program": "our DFT code", "energy_above_hull_meV_per_atom": 10, "magnetic_order": "none"}, "notes_on_the_results": {"notes": ["Within 1.5 eV of the Fermi level the density of states, per eV and atom and averaged over about 0.1 eV, is highest (0.88) at the upper end of that range. Within 1.5 eV of the Fermi level it is lowest (0.30) at +0.20 eV.", "The rest of the states lies in shells that aren't named, such as most elements' outer s, or in no orbital, as between the atoms. At the Fermi level it is so large that the named shells are a poor description. Most metals' empty p shells aren't projected on, so their neighbours' counts and shares take in part of that weight.", "The remaining notes are on the crystal's structure and ground state.", "Another structure of this formula, one built by analogy with a form of Ca₂MgPd₂, in space group Immm, lies 6 meV per atom below the crystal."]}, "run_times": {"this_property": ["Our DFT code, r²SCAN single point with density of states, 2 runs (10 atoms, 9×9×9 k-mesh, 16×16×16 k-mesh for the density of states): 4.1 to 4.3 min each on 16 vCPUs (Intel Xeon).", "Of these, the runs added for the analysis of the shells (methods run: r²SCAN) used 69 vCPU-minutes.", "Of these, the runs added for the analysis of the Fermi level (methods run: r²SCAN) used 65 vCPU-minutes.", "A calculation may also rest on runs that weren't added for it."]}}